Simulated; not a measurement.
{"formula": "Ba2MgWO6", "space_group": "Fm-3m", "property": "the gap's shift by zero-point motion and by warming, and its slope", "method": {"name": "the gap with temperature, starting from the crystal as relaxed in r²SCAN", "program": "VASP 6.6.1; our DFT code; the learned potential PET-OMAD; the learned potential PET-MAD", "settings": {"functional": "r2SCAN"}, "run_in": "r²SCAN", "by_quantity": ["band gap: r²SCAN's gap plus its shift to 300 K, by r²SCAN's harmonic phonons, and in part a learned potential's expansion of a structure that it relaxed and DFT didn't", "slope of the gap with temperature, zero-point shift of the gap: r²SCAN's harmonic phonons, and in part a learned potential's expansion of a structure that it relaxed and DFT didn't"], "in_general": "Second-order perturbation theory (Allen, Heine and Cardona, non-adiabatic) shifts the ground state's band edges by PBEsol's or r²SCAN's harmonic phonons, corrected for long polar waves. Thermal expansion comes from a learned potential, which relaxes the crystal itself, and its effect from the ground state's method. Anharmonicity, spin–orbit coupling and excitons are omitted. PBE's zero-point shifts mostly lie within 25% of measured ones (Miglio and others, 2020), and slopes are usually too gentle. A run that names no functional takes r²SCAN where the tool allows that for the crystal, and otherwise PBEsol. In our tests on 15 crystals, r²SCAN's zero-point shifts were 40% over measured ones at the median. PBEsol's shifts are ABINIT's or Quantum ESPRESSO 7.5's, with our own pseudopotentials. r²SCAN's are VASP's, from displaced supercells. Our scripts join the sums and work out α, the expansion, supercells' force constants and, outside ABINIT, the longest waves."}, "caution": "Some of these results are doubtful; see the notes after them.", "values": {"zero-point_shift_of_the_gap_with_r²SCAN's_phonons_in_meV": -485, "shift_of_the_gap_at_300_K_from_the_static_crystal's_with_r²SCAN's_phonons_in_meV": -580, "change_of_the_gap_with_temperature_near_300_K_with_r²SCAN's_phonons_in_meV/K": -0.595, "change_of_the_gap_with_temperature_near_300_K_at_a_fixed_lattice_with_r²SCAN's_phonons_in_meV/K": -0.552, "zero-point_shift_of_the_gap_at_a_fixed_lattice_with_r²SCAN's_phonons_in_meV": -476, "shift_of_the_gap_at_300_K_at_a_fixed_lattice_with_r²SCAN's_phonons_in_meV": -562, "band_gap_at_300_K_with_r²SCAN's_phonons_in_eV": 2.75, "Fröhlich_coupling_α_of_the_more_strongly_coupled_carrier_with_r²SCAN's_phonons": 4.2}, "structure": {"cell": {"a": 8.113}, "sites": [["Ba", "8c", 0.25, 0.25, 0.25], ["Mg", "4a", 0, 0, 0], ["W", "4b", 0.5, 0.5, 0.5], ["O", "24e", 0.262, 0, 0]], "relaxed_in": "r²SCAN", "starting_structure": "a measured one from the Crystallography Open Database"}, "notes_on_the_results": {"notes": ["The gap with temperature, by the non-adiabatic theory of Allen, Heine and Cardona in VASP, with r²SCAN's electrons and harmonic phonons in the ground state's own cell. Between the ground state's band edges this calculation has a gap of 3.29 eV.", "At a fixed lattice, zero-point motion moves the valence edge (at Γ) by +261 meV and the conduction edge (at X) by −215, and so the gap by −476. At 300 K these are +318, −244 and −562 meV.", "For comparison, the long-range field of polar phonons alone would bind a hole by 281 meV (α = 4.2, with ⟨√m⟩² = 2.4 electron masses), and an electron by 208 meV (α = 3.1, with ⟨√m⟩² = 1.3 electron masses). That is Fröhlich's αħω, with ε∞ = 4.2, ε₀ = 19.9 and a mean polar phonon of 67 meV. The Born charges and ε∞ are by perturbation theory in our DFT code, with r²SCAN.", "The phonons' mean energy is 40 meV. The atoms' root mean square displacements along one axis at 0 and 300 K are, in pm: O 5.6 and 8.0; Mg 4.9 and 7.0; Ba 3.4 and 7.3; W 2.6 and 5.2.", "The thermal expansion is by the quasi-harmonic approximation to first order, in the learned potential PET-OMAD, on a structure that the potential relaxed and DFT didn't. Put on the ground state's own cell, it changes the volume by +0.77% at 0 K and +1.43% at 300 K. In r²SCAN that moves the gap by −10 and −18 meV, with a slope of −0.043 meV/K near 300 K. A second learned potential, PET-MAD, gives its own expansion, likewise of a structure that it relaxed, by which the gap in r²SCAN moves by −9 and −16 meV, with a slope of −0.039 meV/K. Such potentials' expansions are typically 10 to 20% off measurement.", "In all, the gap lies −485 meV from the static crystal's at 0 K, and −580 meV at 300 K. Near 300 K it changes by −0.595 meV/K: −0.552 by vibrations and −0.043 by expansion. With r²SCAN's static gap of 3.33 eV, that leaves 2.75 eV at 300 K.", "The phonons were calculated in one supercell, of 80 atoms and with one wave vector for its electrons, and interpolated to a mesh of 16×16×16, with a correction for longer polar waves. Halving that mesh moves the shifts at 0 and 300 K by 5 and 7 meV, and the slope by 0.03 meV/K. The sum's broadening, of 20 meV, makes the polar phonons' part of the slope a tenth or two too steep. Spin–orbit coupling is left out, which with W can change an edge and its shift."], "on_the_method": {"caveats": ["A second learned potential, PET-MAD, gives its own expansion, likewise of a structure that it relaxed, by which the gap in r²SCAN moves by −9 and −16 meV, with a slope of −0.039 meV/K. Such potentials' expansions are typically 10 to 20% off measurement."]}}, "run_times": {"this_calculation": ["Our DFT code, r²SCAN single point, 8 runs (10 atoms): from 3 s (7×7×7 k-mesh) to 7 s (4×4×4 k-mesh) on 4 vCPUs (AMD EPYC), summing to 34 s.", "Our DFT code, r²SCAN DFPT permittivity and Born charges with their ground state (10 atoms, 4×4×4 k-mesh, 4×4×4 k-mesh for the field's response in a reduced basis): 62 s on 4 vCPUs (AMD EPYC).", "The learned potential PET-OMAD, relaxation, and quasi-harmonic phonons in supercells (10-atom unit cell): 32 s on 4 vCPUs (AMD EPYC).", "Our DFT code, r²SCAN single point with band energies, 7 runs (10 atoms, 4×4×4 k-mesh, bands at 23 k-points): 3 to 8 s each on 4 vCPUs (AMD EPYC), summing to 31 s.", "The learned potential PET-MAD, relaxation, and quasi-harmonic phonons in supercells (10-atom unit cell): 57 s on 4 vCPUs (AMD EPYC)."]}}